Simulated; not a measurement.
{"formula": "Ag7Zn2Al2", "space_group": "Imm2", "property": "optical response and colour of a metal", "method": {"name": "r²SCAN", "program": "dft", "known_error": "In our tests on 21 metals, its reflectance near 633 nm missed the measured one by 4 percentage points in the median, but by 19 to 28 in copper, TiN and AuAl₂, and in an earlier test by 38 in VN."}, "notes": ["The spectrum is that of independent particles, without local fields or spin–orbit coupling. The free electrons' damping isn't calculated, but taken as 0.1 eV. The transitions between bands are smeared by 0.1 eV, and their lifetimes, which would smooth peaks and dips, are left out.", "A reflectance is a flat surface's at normal incidence, and the colour is that of its mirror reflection in daylight. They and ε are means over polarisations. The film is free-standing and has that mean ε, and the sunlight is AM1.5G. The sphere is far smaller than the wavelength, and a value for a range is a mean over photon energy. The dip is the lowest clear local minimum from 390 to 750 nm, and its place is only rough.", "r²SCAN puts the filled d bands of Ag too high, so any transitions from them begin too low, in a true metal by some tenths of an eV.", "The lowest plasmon is taken as the first energy at which ε₁ rises through zero with an ε₂ under 2, or under 5 if that zero is sharp."], "structure": {"cell": {"a": 4.404, "b": 11.538, "c": 7.156}, "sites": [["Ag", "2a", 0, 0, 0], ["Ag", "4d", 0, 0.1382, 0.3281], ["Ag", "4d", 0, 0.3447, 0.5464], ["Ag", "4d", 0, 0.3607, 0.1389], ["Zn", "2a", 0, 0, 0.6309], ["Zn", "2b", 0, 0.5, 0.8325], ["Al", "4d", 0, 0.2094, 0.843]], "relaxed_in": "r²SCAN", "starting_structure": "a calculated one from the Alexandria database"}, "values": {"unscreened_plasma_energy_of_free_electrons_eV": 6.93, "least_unscreened_plasma_energy_over_polarisations_eV": 6.35, "polarisation_of_plasmon_and_onset": "along a", "lowest_plasmon_eV": null, "interband_onset_eV": null, "reflectance_percent": {"450 nm": 63, "550 nm": 66, "633 nm": 74, "650 nm": 76}, "permittivity_at_633_nm": {"ε1": -15, "ε2": 13}, "dip_in_reflectance": {"wavelength_nm": 480, "reflectance_percent": 62}, "interband_ε2": {"0.5 eV": 79, "0.75 eV": 39, "1 eV": 35, "1.25 eV": 31, "1.5 eV": 21, "2 eV": 12, "3 eV": 10, "5 eV": 2.9}, "plasmonic_quality_−ε1/ε2_at_633_nm": 1.2, "colour_CIELAB": {"L*": 86, "a*": 3, "b*": 4, "C*": 5}, "sunlight_absorbed_by_an_opaque_piece_percent": 24, "daylight_through_a_10_nm_film_percent": 29, "width_of_hyperbolic_range_eV": 0.0, "absorption_of_a_small_sphere_in_water_um2_per_um3": {"400 to 700 nm": 17, "700 to 1350 nm": 2.7}, "mean_interband_ε2_from_800_to_2500_nm": 36}, "ground_state": {"method": "r²SCAN", "program": "dft", "energy_above_hull_meV_per_atom": 49, "magnetic_order": "none"}, "notes_on_the_results": {"notes": ["The free electrons' plasma energy is 6.93 eV (7.7 along a, 6.3 along b and 6.7 along c). The plasmon is given for light polarised along a, where the crystal conducts best. That polarisation's ε₁ first rises through zero at 8.39 eV, but with an ε₂ of 2.3 that is too damped to count as a plasmon. With such a loss a zero counts only if its width is under a fifth of its energy, and this one's width is more than that energy. That polarisation has no plasmon up to 22 eV.", "For light polarised along a, the ε₂ of the transitions between bands is already over 1 at 0.3 eV, the lowest energy that is looked at, so no onset is given.", "At 633 nm, depending on the polarisation, it reflects 77% along a, 76% along b and 71% along c, a contrast of 6 points.", "Between 0.5 and 5 eV, a small sphere of it in water absorbs with its most prominent peak at 4.88 eV, where its cross-section for each volume is 156 μm² per μm³ and ε is −2.8 + 3.0i for the polarisation that absorbs most. The sphere's plasmon needs ε₁ near −3.5 and a small ε₂.", "From 7.17 eV to 8 eV, the highest that is looked at, ε₁ is negative for one polarisation and positive for another. But to count as hyperbolic it has to be larger in size than ε₂ in both, and no such range is 0.05 eV wide. Within that stretch it comes nearest at 7.52 eV, where ε is −0.17 + 2.4i along a, 0.18 + 2.5i along b and 0.04 + 2.5i along c."]}, "run_times": {"this_property": ["r²SCAN single point with independent-particle optics (11 atoms, 320 k-points, 80-point k-mesh for the optics, 139 bands, k·p interpolation between the k-points): 2.2 min on 4 vCPUs (AMD EPYC)."]}}